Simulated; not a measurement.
{"material": "amorphous Si₆₅Al₂₂Y₁₃ oxynitride with 48% N", "family": "silicate glasses and oxynitrides", "design": {"base": "Si", "second": "Al", "second_percent": 22, "third": "Y", "third_percent": 13, "fourth": null, "fourth_percent": 0, "nitrogen": 48}, "nominal_atomic_percent": {"Al": 8.9, "N": 28.58, "O": 30.96, "Si": 26.3, "Y": 5.26}, "method": "The learned potential PET-MAD-S 1.6 cooled 6 melts of about 100 atoms (starting temperature 3600 to 4100 K) at 80 to 91 K/ps, with its pressure corrected to DFT's, to 45% of their starting temperature, and then to 300 K in a few ps. r²SCAN+rVV10 then relaxed each glass's atoms and volume at 0 K. Springs kept the hot anions from pairing. So fast a quench leaves more disorder than a real glass has, and the composition may really crystallise or unmix. VASP then calculated the cells in r²SCAN+rVV10 at one k-point, without spin. A cell counts as relaxed if no force is over 0.15 eV/Å. A learned potential proposes how the ions follow a strain or a field, and directions in which it slides are pinned. That can leave one cell's modulus a fifth too high. The moduli are Voigt's averages, an upper bound. Neighbours are counted within 1.32 times the cation's usual distance to its three nearest anions, and their means are over the cations. The mean bond length averages each kind of bond's median. The formation energy is from the elements' crystals and molecules, whose runs had their own cutoff and k-meshes, with no correction. The electrons' responses are plain r²SCAN's. The spectrum is of independent electrons on a finer mesh, with the empty bands raised by HSE06's shift. Tauc's line is fitted where α is 30,000 to 200,000 per cm, and no gap is given where it ends well below the cells' lowest transitions. The index is at 633 nm, from ε∞ in a finite field, with that spectrum's dispersion.", "check_against_measurements": {"summary": "Against measurements on dense films and bulk glasses of oxides and oxynitrides, this method's mean error, and its root-mean-square error in a change, were: density 1% low and 5% (45 cases); Young's modulus 18% low and 21% (29 cases); index 1% high and 3% (34 cases); dielectric constant κ 3% low and 37% (76 cases); Tauc gap 13% low and 23% (31 cases, and 1 with no value). Over amorphous materials of all sorts, they were 1% high and 2% for 50 bond lengths, and 1% high and 13% for 53 coordination numbers. No formation energy or thermal conductivity was compared.", "properties": {"density": {"bar": "met", "least_change_taken_as_resolved": "12%"}, "Young's modulus": {"bar": "missed, with an error in a change of 21% (23% among films), against a bar of 11% and 64% for predicting no change", "least_change_taken_as_resolved": "26%"}, "refractive index": {"bar": "missed, with an error in a change of 4.1% among films, against a bar of 3.5% and 19% for predicting no change", "least_change_taken_as_resolved": "7%"}, "dielectric constant κ": {"bar": "missed, with an error in a change of 37% (45% among films), against a bar of 15% and 90% for predicting no change", "least_change_taken_as_resolved": "45%"}, "Tauc gap": {"bar": "missed, with an error in a change of 23%, against a bar of 9% and 39% for predicting no change", "least_change_taken_as_resolved": "26%"}, "mean bond length": {"bar": "missed, with an error in a change of 2.7% among films, against a bar of 2% and 22% for predicting no change", "least_change_taken_as_resolved": "4%"}, "mean coordination number": {"bar": "missed, with an error in a change of 13% (15% among films), against a bar of 10% and 69% for predicting no change", "least_change_taken_as_resolved": "17%"}}}, "density_g_per_cm3": {"mean": 3.268, "standard_error": 0.011, "cells": 6}, "youngs_modulus_gpa": {"mean": 161.15, "standard_error": 3.706, "cells": 6}, "refractive_index": {"mean": 1.866, "standard_error": 0.003, "cells": 4}, "static_dielectric_constant": {"mean": 8.749, "standard_error": 0.096, "cells": 4}, "tauc_gap_ev": {"mean": 4.806, "standard_error": 0.036, "cells": 4}, "mean_coordination": {"mean": 4.402, "standard_error": 0.044, "cells": 6}, "mean_bond_length_angstrom": {"mean": 1.862, "standard_error": 0.009, "cells": 6}, "formation_energy_ev_per_atom": {"mean": -2.176, "standard_error": 0.009, "cells": 6}, "reuss_lower_bound_on_youngs_modulus_gpa": 152.183, "neighbours": {"Al": {"N": {"number": 2.333, "median_distance_angstrom": 1.886}, "O": {"number": 1.981, "median_distance_angstrom": 1.812}}, "N": {"Al": {"number": 0.733, "median_distance_angstrom": 1.886}, "Si": {"number": 2.122, "median_distance_angstrom": 1.718}, "Y": {"number": 0.448, "median_distance_angstrom": 2.47}}, "O": {"Al": {"number": 0.572, "median_distance_angstrom": 1.812}, "Si": {"number": 1.428, "median_distance_angstrom": 1.649}, "Y": {"number": 0.706, "median_distance_angstrom": 2.352}}, "Si": {"N": {"number": 2.31, "median_distance_angstrom": 1.718}, "O": {"number": 1.69, "median_distance_angstrom": 1.649}}, "Y": {"N": {"number": 2.406, "median_distance_angstrom": 2.47}, "O": {"number": 4.125, "median_distance_angstrom": 2.352}}}, "spectrum": {"note": "Near and below the gap it includes the defect states that so fast a quench leaves.", "photon_energy_ev": [3.8, 4.3, 4.8, 5.3, 5.8, 6.3, 6.8, 7.3, 7.8], "epsilon_2": [0.0, 0.003, 0.036, 0.108, 0.395, 0.79, 1.161, 1.601, 2.155]}, "notes_on_the_results": {"remarks": ["HSE06's highest filled and lowest empty levels at Γ, which may be a defect's, lie 4.24, 4.46, 4.09, 4.41 eV apart in the cells. It puts the six levels on each side of the gap 0.98 eV further apart, on average, than r²SCAN does.", "Tauc's line is fitted to the cells' mean r²SCAN spectrum of independent electrons, raised by that much, where α is 30,000 to 200,000 cm⁻¹. α first reaches 10,000 cm⁻¹ at 5.20 eV and 100,000 cm⁻¹ at 6.15 eV.", "The cells' own indices are 1.859, 1.873, 1.867, 1.862, and those cells' mean density is 3.272 g/cm³."]}, "run_times": ["melt and quench on the learned potential PET-MAD-S 1.6 (with VASP's single points, to correct its pressure), 6 runs (99 to 104 atoms): 5,403 to 7,793 s each on 4 vCPUs (AMD EPYC).", "r²SCAN+rVV10 relaxation in VASP, 6 runs (99 to 104 atoms): 174 to 366 s each on 16 vCPUs (AMD EPYC, Intel Xeon).", "r²SCAN response to a field in VASP, 4 runs (99 to 104 atoms): 520 to 1,455 s each on 16 vCPUs (AMD EPYC, Intel Xeon).", "r²SCAN+rVV10 force constants in VASP, 4 runs (99 to 104 atoms): 359 to 580 s each on 16 vCPUs (AMD EPYC, Intel Xeon).", "r²SCAN+rVV10 elastic constants in VASP, 6 runs (99 to 104 atoms): 588 to 870 s each on 16 vCPUs (AMD EPYC, Intel Xeon).", "HSE06 levels in VASP, 4 runs (99 to 104 atoms): 107 to 165 s each on 16 vCPUs (AMD EPYC, Intel Xeon).", "r²SCAN optical spectrum in VASP, 4 runs (99 to 104 atoms): 422 to 810 s each on 16 vCPUs (AMD EPYC, Intel Xeon)."]}